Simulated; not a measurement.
{"formula": "Y2Au4ZnSi3", "space_group": "P-4m2", "property": "electric field gradients and quadrupole couplings", "method": {"name": "r²SCAN", "program": "dft", "known_error": "These runs use's own PAW data, which differ from the ground state's."}, "notes": ["The gradients are for atoms at rest. Vzz is the tensor's principal value of largest size. A coupling is the size of eQVzz/h, for the isotope's tabulated quadrupole moment Q (Stone, IAEA, INDC(NDS)-0833, 2021). A site's number counts its element's sites in the structure's order.", "Spin–orbit coupling is left out, which can move the gradients at and beside Au. In our tests it moved some heavy elements' by next to nothing, and Bi's in Bi₂Se₃ by over half."], "caution": "Some of these results are doubtful; see the notes after them.", "values": {"sites": {"Y": {"Vzz_1e21_V_per_m2": 3.59, "asymmetry": 0.7}, "Au1": {"Vzz_1e21_V_per_m2": -13.2, "asymmetry": 0.0, "Vzz_axis": "along c", "isotope": "197Au", "quadrupole_coupling_size_MHz": 175, "highest_NQR_line_MHz": 87.3}, "Au2": {"Vzz_1e21_V_per_m2": -11.6, "asymmetry": 0.0, "Vzz_axis": "along c", "isotope": "197Au", "quadrupole_coupling_size_MHz": 153, "highest_NQR_line_MHz": 76.7}, "Au3": {"Vzz_1e21_V_per_m2": -5.8, "asymmetry": 0.75, "Vzz_axis": "along c (towards a neighbouring Si)", "isotope": "197Au", "quadrupole_coupling_size_MHz": 76.7, "highest_NQR_line_MHz": 41.8}, "Zn": {"Vzz_1e21_V_per_m2": -2.59, "asymmetry": 0.0, "isotope": "67Zn", "quadrupole_coupling_size_MHz": 7.65, "highest_NQR_line_MHz": 2.3}, "Si1": {"Vzz_1e21_V_per_m2": -1.24, "asymmetry": 0.0}, "Si2": {"Vzz_1e21_V_per_m2": -0.39, "asymmetry": 0.39}}}, "structure": {"cell": {"a": 4.192, "c": 10.57}, "sites": [["Y", "2g", 0, 0.5, 0.2426], ["Au", "1a", 0, 0, 0], ["Au", "1b", 0.5, 0.5, 0], ["Au", "2g", 0, 0.5, 0.6373], ["Zn", "1c", 0.5, 0.5, 0.5], ["Si", "1d", 0, 0, 0.5], ["Si", "2g", 0, 0.5, 0.8626]], "relaxed_in": "r²SCAN", "starting_structure": "a calculated one from the Alexandria database"}, "ground_state": {"method": "r²SCAN", "program": "dft", "energy_above_hull_meV_per_atom": 14, "magnetic_order": "none"}, "notes_on_the_results": {"notes": ["By Löwdin's projections in the DFT code, Au1's d orbitals hold 9.58 electrons, and dxy + dx²−y² − (dxz + dyz)/2 − dz² is +0.04, with z along the axis of Vzz; Au2's d orbitals hold 9.58 electrons, and dxy + dx²−y² − (dxz + dyz)/2 − dz² is +0.03, with z along the axis of Vzz; Au3's d orbitals hold 9.55 electrons, and dxy + dx²−y² − (dxz + dyz)/2 − dz² is +0.04, with z along the axis of Vzz. These counts move charge from anions to cations, so they compare only between sites with like neighbours, and to about 0.03 electron. A positive imbalance makes Vzz more positive, but uneven p orbitals, which aren't counted, often outweigh it.", "The gradient at Au1, Au2 and Au3 is less sure than the known error says. Those of linear gold(I) were 11 to 38% too small, and those of square-planar gold(III) up to 1.9 mm/s off, most of all where the measured one is near zero.", "At Y, Zn, Si1 and Si2, a coarser mesh of k-points may change the gradient by up to a quarter, or by 0.04 × 10²¹ V/m² where it is small."]}, "run_times": {"this_property": ["r²SCAN single point with electric field gradients (10 atoms, 2,250 k-points): 1.9 min on 4 vCPUs (Intel Xeon).", "r²SCAN single point with electric field gradients on a coarser k-mesh as a check (10 atoms, 968 k-points): 1.7 min on 4 vCPUs (Intel Xeon).", "r²SCAN single point (10 atoms, 486 k-points): 34 s on 4 vCPUs (AMD EPYC).", "Together these used 17 vCPU-minutes."]}}